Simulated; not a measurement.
{"material": "amorphous SiO₂/largely crystalline HfO₂ with an oxide layer of 75% Ca and 25% Mg", "family": "dipole layers between amorphous silica and largely crystalline hafnia", "design": {"dopant": "Ca", "codopant": "Mg", "share": 25}, "added_cations_1e14_per_cm2": {"Ca": 5.44, "Mg": 1.81}, "method": "Learned potentials made this structure. NEP89 quenched the two films, and PET-MAD relaxed them, and then, with every mass set to 25 u, melted the middle of the stack at 5000 K, held it at 3200 K for 4.5 ps, cooled it to 1400 K in 9 ps and then to 100 K, and relaxed it. r²SCAN at 500 eV (PAW, Γ point, dipole correction) then relaxed it for up to 12 steps, towards 0.12 eV/Å. Atoms tagged 0 stayed where the potentials put them, and those tagged 2 moved as one body. The undoped stacks' and crystalline oxides' values were calculated beforehand in the DFT code, with the same PAW files. A threshold shift is the vacuum step of a blank, which is the same stack with a layer of HfO₂, less this stack's.", "check_against_measurements": "This method missed its check: for six elements, differences between mean shifts were 0.32 V off, where 0.25 was allowed and predicting no change gives 0.44. That supports a large change's direction, and not its size. The other quantities are unchecked. No measured shift was compared for Ca.", "limits": "There is no silicon channel, gate metal or fixed charge, and the layer was put at the interface by hand. The potentials have no explicit long-range electrostatics. PET-MAD's energies favour large dipoles more than r²SCAN's do, so it probably exaggerates differences between layers. The slab's free faces can set its gap. The melt's height is fixed by an assumed volume for each oxide, which the added thickness mostly repeats.", "note": "This is one small glass. Its step scatters from glass to glass by 0.6 to 1.2 V, depending on the layer, so only the mean of many is a prediction. A state's shares are as the DFT code divides it among the atoms, and another division would give other shares.", "zero_of_the_shifts": "The blank only adds HfO₂ to HfO₂, which should shift nothing, yet its vacuum step lies 0.26 ± 0.05 V from that of the stack with no layer, for an unknown cause. So the zero of these shifts is unsure by about that much, and those from the blank were mostly more negative than the measured ones.", "threshold_shift_of_all_cells_V": {"mean": -0.756, "standard_error": 0.079, "cells": 127, "mean_from_the_stack_with_no_layer": -0.495}, "r2SCAN": {"vacuum_step_hafnia_less_silica_eV": -1.527, "slab_gap_eV": 4.214, "highest_filled_state_shares": {"Si": 0.03, "O": 0.95, "Hf": 0.0, "Ca": 0.01, "Mg": 0.0}, "lowest_empty_state_shares": {"Si": 0.0, "O": 0.39, "Hf": 0.61, "Ca": 0.0, "Mg": 0.0}, "threshold_shift_V": 0.109, "largest_force_left_eV_per_angstrom": 0.068, "dopants": {"Ca": {"effective_coordination_number": 4.75, "oxygen_bond_angstrom": 2.37, "share_of_its_oxygens_on_Si": 0.64, "share_of_its_oxygens_on_Hf": 0.6}, "Mg": {"effective_coordination_number": 4.21, "oxygen_bond_angstrom": 2.006, "share_of_its_oxygens_on_Si": 0.44, "share_of_its_oxygens_on_Hf": 0.67}}, "Si_O_Si_bridges": 38, "oxygens_on_one_Si": 20, "O_O_bonds": 0}, "structure_from_the_learned_potentials": {"cell_angstrom": [10.5, 10.5, 28.0], "elements": "Si O O Si Si Si Si O O Si Si O Si O O O O O O Si O O Si O O O O Si O Si O Si O O O O O O Si O O O Si O Si O Si Si O Si O Si Si O O Si O O O O O O O Si O Si O O O O O O O O O Hf Hf Hf O O O Hf O Hf O Hf O Hf Hf Hf O O O Hf O O Hf Hf O O Hf Hf O O O Hf O O Hf O O Hf O O O O O Hf Hf O O Hf O O Hf O O Hf Hf O O O O O O O O O O O Hf O O O O Ca Ca O Ca Mg O Ca O Ca O Mg O O O Ca", "tags": "0001100000110101011101100110010111110111010011111000110111100100101010101212122222122221221121121121212111221112112121221122122221112112112111221111111111111111", "positions_angstrom": [[0.76, 0.581, 5.704], [4.452, 4.374, 7.87], [8.65, 3.185, 6.594], [1.766, 2.174, 14.433], [7.787, 7.356, 10.451], [4.683, 7.5, 6.404], [5.706, 1.906, 5.797], [0.191, 9.733, 6.411], [2.17, 0.05, 5.052], [8.631, 1.666, 6.004], [5.162, 7.25, 11.716], [4.338, 7.084, 10.316], [9.533, 9.768, 7.554], [7.868, 4.874, 18.064], [4.379, 6.017, 5.791], [1.596, 5.684, 12.376], [1.183, 1.844, 6.63], [1.301, 1.426, 10.308], [6.701, 6.716, 11.523], [8.357, 0.66, 12.424], [5.341, 3.475, 5.532], [5.623, 10.263, 9.38], [4.67, 2.907, 15.434], [3.704, 10.429, 7.307], [3.813, 7.754, 7.76], [3.526, 8.103, 14.818], [9.203, 6.751, 10.712], [9.352, 4.511, 7.197], [2.787, 3.875, 5.894], [0.542, 4.601, 13.067], [4.206, 8.718, 5.414], [8.274, 4.223, 16.615], [10.216, 10.121, 8.988], [9.807, 4.421, 12.091], [6.482, 3.81, 12.432], [6.819, 0.543, 11.772], [7.197, 1.58, 5.254], [5.315, 8.925, 11.82], [3.276, 4.263, 8.982], [4.555, 6.472, 12.986], [8.646, 0.603, 7.247], [3.672, 4.055, 10.468], [1.56, 3.396, 6.841], [2.054, 3.38, 8.386], [3.222, 7.168, 9.153], [1.606, 0.604, 14.1], [1.955, 8.942, 11.04], [2.914, 1.167, 10.58], [1.878, 7.861, 9.832], [7.62, 7.162, 7.552], [9.89, 1.242, 5.011], [4.726, 0.668, 8.337], [6.289, 9.849, 10.816], [3.534, 1.542, 11.993], [8.622, 8.436, 7.55], [0.028, 0.414, 10.362], [7.149, 6.792, 9.044], [3.817, 1.6, 9.301], [3.014, 10.015, 10.501], [9.582, 4.357, 8.793], [0.354, 4.46, 6.562], [0.529, 9.679, 11.361], [4.675, 0.869, 5.077], [4.265, 4.461, 6.246], [9.262, 1.09, 11.08], [3.661, 10.243, 5.682], [2.523, 5.749, 8.861], [8.454, 5.859, 6.968], [2.376, 8.461, 12.501], [5.608, 1.663, 7.414], [7.594, 8.963, 10.444], [6.298, 7.531, 6.666], [1.956, 6.354, 17.797], [6.623, 1.542, 22.986], [7.429, 2.837, 16.481], [5.185, 1.541, 21.461], [6.338, 1.38, 17.544], [10.44, 5.036, 21.456], [6.297, 10.29, 21.174], [9.068, 5.035, 22.925], [3.771, 6.796, 20.981], [10.435, 1.54, 21.458], [1.936, 3.75, 18.008], [5.182, 8.542, 21.466], [3.769, 10.294, 20.978], [7.77, 10.289, 22.559], [9.029, 3.281, 20.973], [3.56, 6.884, 18.812], [7.773, 6.789, 22.559], [7.773, 3.286, 22.557], [9.993, 6.519, 16.92], [8.394, 1.93, 13.421], [3.811, 8.546, 22.938], [1.129, 4.961, 16.589], [7.502, 7.611, 18.389], [9.023, 6.791, 20.974], [3.746, 10.252, 18.87], [9.162, 10.418, 18.677], [1.371, 8.541, 22.986], [10.144, 4.998, 19.428], [2.52, 6.791, 22.563], [9.078, 3.292, 18.974], [6.306, 3.289, 21.165], [10.304, 1.68, 19.284], [0.299, 5.365, 14.52], [3.609, 3.172, 18.825], [1.056, 3.288, 21.166], [6.628, 5.037, 22.986], [7.142, 3.237, 14.125], [5.041, 8.521, 19.303], [4.695, 6.974, 17.174], [2.522, 3.288, 22.56], [5.783, 1.838, 14.893], [7.52, 10.157, 17.438], [1.049, 6.79, 21.173], [2.542, 8.745, 18.623], [1.047, 10.292, 21.172], [9.15, 6.692, 18.752], [2.518, 10.292, 22.562], [9.063, 8.541, 22.929], [7.796, 1.706, 18.893], [4.75, 6.562, 15.166], [3.813, 1.541, 22.935], [3.778, 3.287, 20.977], [6.159, 8.484, 17.335], [6.298, 6.792, 21.175], [1.376, 5.038, 22.986], [10.434, 8.541, 21.458], [5.189, 5.038, 21.462], [2.743, 5.635, 15.326], [9.801, 3.726, 17.033], [10.021, 8.536, 19.192], [9.019, 10.291, 20.972], [4.437, 5.012, 19.274], [5.113, 1.56, 19.278], [6.623, 8.54, 22.989], [2.593, 1.316, 18.583], [10.476, 0.034, 17.28], [1.37, 1.544, 22.987], [4.978, 10.279, 17.227], [1.974, 6.994, 13.955], [3.397, 2.455, 14.565], [3.817, 5.04, 22.931], [9.063, 1.536, 22.932], [0.501, 8.135, 14.646], [4.126, 3.784, 12.495], [8.062, 4.333, 10.812], [5.203, 4.372, 14.945], [0.957, 8.461, 17.085], [1.001, 1.778, 17.544], [6.493, 7.623, 15.491], [3.764, 10.252, 13.5], [8.068, 4.871, 15.155], [8.948, 6.999, 14.874], [1.195, 2.723, 15.808], [0.294, 9.76, 13.526], [4.638, 2.78, 17.048], [8.915, 9.869, 13.16], [1.348, 3.188, 13.229], [0.474, 5.545, 10.16]]}, "structure_after_r2SCAN": {"cell_angstrom": [10.5, 10.5, 28.0], "elements": "Si O O Si Si Si Si O O Si Si O Si O O O O O O Si O O Si O O O O Si O Si O Si O O O O O O Si O O O Si O Si O Si Si O Si O Si Si O O Si O O O O O O O Si O Si O O O O O O O O O Hf Hf Hf O O O Hf O Hf O Hf O Hf Hf Hf O O O Hf O O Hf Hf O O Hf Hf O O O Hf O O Hf O O Hf O O O O O Hf Hf O O Hf O O Hf O O Hf Hf O O O O O O O O O O O Hf O O O O Ca Ca O Ca Mg O Ca O Ca O Mg O O O Ca", "tags": "0001100000110101011101100110010111110111010011111000110111100100101010101212122222122221221121121121212111221112112121221122122221112112112111221111111111111111", "positions_angstrom": [[0.76, 0.581, 5.704], [4.452, 4.374, 7.87], [8.65, 3.185, 6.594], [1.766, 2.158, 14.294], [7.802, 7.364, 10.442], [4.683, 7.5, 6.404], [5.706, 1.906, 5.797], [0.191, 9.733, 6.411], [2.17, 0.05, 5.052], [8.631, 1.666, 6.004], [5.163, 7.243, 11.655], [4.354, 7.058, 10.258], [9.533, 9.768, 7.554], [7.864, 4.818, 17.91], [4.379, 6.017, 5.791], [1.58, 5.665, 12.259], [1.183, 1.844, 6.63], [1.292, 1.431, 10.283], [6.712, 6.737, 11.51], [8.35, 0.636, 12.372], [5.341, 3.475, 5.532], [5.622, 10.259, 9.359], [4.689, 2.882, 15.286], [3.704, 10.429, 7.307], [3.813, 7.754, 7.76], [3.532, 8.07, 14.729], [9.231, 6.798, 10.698], [9.352, 4.511, 7.197], [2.787, 3.875, 5.894], [0.536, 4.571, 12.946], [4.206, 8.718, 5.414], [8.266, 4.183, 16.456], [10.244, 10.095, 8.97], [9.794, 4.4, 11.978], [6.503, 3.795, 12.282], [6.808, 0.534, 11.744], [7.197, 1.58, 5.254], [5.302, 8.913, 11.773], [3.264, 4.273, 8.965], [4.534, 6.438, 12.892], [8.646, 0.603, 7.247], [3.632, 4.066, 10.448], [1.56, 3.396, 6.841], [2.054, 3.38, 8.386], [3.213, 7.16, 9.127], [1.624, 0.581, 13.987], [1.969, 8.945, 10.985], [2.908, 1.172, 10.544], [1.872, 7.86, 9.785], [7.62, 7.162, 7.552], [9.89, 1.242, 5.011], [4.726, 0.668, 8.337], [6.285, 9.842, 10.788], [3.54, 1.524, 11.953], [8.622, 8.436, 7.55], [0.039, 0.399, 10.337], [7.17, 6.771, 9.043], [3.821, 1.617, 9.277], [3.005, 10.023, 10.424], [9.582, 4.357, 8.793], [0.354, 4.46, 6.562], [0.548, 9.673, 11.341], [4.675, 0.869, 5.077], [4.265, 4.461, 6.246], [9.246, 1.047, 11.025], [3.661, 10.243, 5.682], [2.509, 5.75, 8.815], [8.454, 5.859, 6.968], [2.442, 8.426, 12.409], [5.608, 1.663, 7.414], [7.59, 8.966, 10.406], [6.298, 7.531, 6.666], [1.973, 6.319, 17.647], [6.65, 1.513, 22.809], [7.432, 2.793, 16.301], [5.212, 1.512, 21.284], [6.373, 1.332, 17.38], [10.468, 5.007, 21.279], [6.324, 10.261, 20.997], [9.095, 5.006, 22.748], [3.799, 6.767, 20.804], [10.462, 1.511, 21.28], [1.973, 3.708, 17.84], [5.21, 8.513, 21.289], [3.797, 10.265, 20.801], [7.798, 10.26, 22.381], [9.057, 3.252, 20.796], [3.582, 6.847, 18.648], [7.8, 6.76, 22.382], [7.801, 3.257, 22.379], [10.007, 6.497, 16.76], [8.434, 1.92, 13.343], [3.839, 8.517, 22.761], [1.135, 4.926, 16.439], [7.517, 7.548, 18.201], [9.05, 6.762, 20.797], [3.78, 10.22, 18.693], [9.195, 10.387, 18.498], [1.398, 8.512, 22.808], [10.171, 4.963, 19.249], [2.548, 6.762, 22.386], [9.105, 3.256, 18.804], [6.333, 3.26, 20.988], [10.338, 1.652, 19.103], [0.294, 5.321, 14.396], [3.642, 3.141, 18.652], [1.084, 3.259, 20.988], [6.656, 5.008, 22.809], [7.154, 3.232, 13.972], [5.078, 8.499, 19.13], [4.729, 6.923, 17.031], [2.549, 3.26, 22.383], [5.774, 1.821, 14.684], [7.545, 10.108, 17.283], [1.077, 6.762, 20.995], [2.582, 8.716, 18.445], [1.075, 10.263, 20.995], [9.169, 6.658, 18.584], [2.545, 10.263, 22.385], [9.091, 8.512, 22.752], [7.834, 1.665, 18.71], [4.766, 6.527, 15.038], [3.84, 1.512, 22.758], [3.806, 3.258, 20.8], [6.178, 8.447, 17.171], [6.325, 6.763, 20.998], [1.404, 5.009, 22.809], [10.462, 8.512, 21.281], [5.217, 5.009, 21.285], [2.752, 5.596, 15.181], [9.797, 3.706, 16.857], [10.041, 8.504, 19.012], [9.047, 10.262, 20.795], [4.466, 4.979, 19.102], [5.153, 1.518, 19.111], [6.651, 8.511, 22.812], [2.628, 1.281, 18.423], [10.496, -0.003, 17.101], [1.398, 1.515, 22.81], [4.999, 10.249, 17.036], [1.988, 6.973, 13.832], [3.384, 2.461, 14.464], [3.844, 5.011, 22.754], [9.091, 1.506, 22.754], [0.514, 8.102, 14.522], [4.143, 3.771, 12.434], [8.072, 4.293, 10.666], [5.216, 4.348, 14.8], [0.985, 8.418, 16.932], [1.037, 1.74, 17.382], [6.504, 7.6, 15.327], [3.795, 10.23, 13.448], [8.062, 4.861, 15.009], [8.941, 6.984, 14.724], [1.168, 2.701, 15.657], [0.267, 9.762, 13.487], [4.684, 2.742, 16.894], [8.885, 9.844, 13.121], [1.349, 3.161, 13.084], [0.475, 5.575, 10.117]]}, "run_times": ["melt and quench of 2 cells with the learned potential PET-MAD, 64 runs (160 atoms): 1,933 to 5,438 s each on 4 vCPUs (AMD EPYC, Intel Xeon).", "r²SCAN relaxation, 127 runs (160 atoms): 93 to 488 s each on 16 vCPUs (AMD EPYC, Intel Xeon).", "HSE06 single point, 4 runs (160 atoms): 426 to 916 s each on 16 vCPUs (AMD EPYC, Intel Xeon)."]}